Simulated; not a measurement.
{"material": "amorphous Sr₀.₆Zn₀.₄O₁ on monolayer MoSe₂", "family": "amorphous insulators on monolayer channels", "design": {"channel": "MoSe2", "host": "Sr", "guest": "Zn", "share": 0.4, "nitrogen": 0}, "what": "one cell of amorphous Sr₀.₆Zn₀.₄O₁", "formula": "Sr34Zn23O57", "method": "Quenched from the melt with the learned potential PET-MAD, which also gave the vibrations, and relaxed with its cell in r²SCAN (our DFT code). The gap with vibrations is from one snapshot, so its difference from the gap at rest is noisy. A gap is at Γ. It passes over one filled level for every 20 anions, and up to as many empty ones that are spread over fewer than ten atoms. The optical permittivity is from r²SCAN in VASP.", "check_against_measurements": {"summary": "This method failed its check, against 20 barriers for holes by photoemission on MoS₂ and WS₂ of one or more layers. A change of insulator was 1.31 eV off (root mean square), where 0.5 was allowed and predicting no change gives 1.28. The values were 1.0 eV off, and the worst, one each of TiO₂ and ZnO, 2.5 eV. Three changes of channel on silica were 0.95 eV off, against 0.57. Six conduction edges by internal photoemission were from 0.4 eV too low to 1.4 eV too high. These figures are from before hydrogen was tethered to the anions in the melt. The channel's gap, which the barrier for electrons subtracts, is unchecked, as are the density, the permittivity and the bonds.", "properties": {}}, "caveats": ["By our own rule, a cell is partly crystallised if its cations' strongest Bragg peak is over half a perfect crystal's. Glassy ones have 0.15 to 0.4 of it, and some lie between.", "The hybrid's gaps of these glasses can miss those of real films by about 2 eV either way. Silica's is 9.9 eV against a measured 8.9 (Afanas'ev and Stesmans, 2000)."], "quench_ps": 13.8, "partly_crystallised": false, "density_g_cm3": 4.651, "optical_permittivity_zz": 3.481, "gap_ev": {"r2scan": 2.171, "hse06": 3.204, "dielectric_dependent_pbe0": 4.254, "dielectric_dependent_pbe0_with_vibrations": 4.142}, "cations": {"Sr": {"anions_around": 5.412, "median_bond_angstrom": 2.539}, "Zn": {"anions_around": 3.739, "median_bond_angstrom": 1.964}}, "largest_force_left_ev_angstrom": 0.054, "structure_from_learned_potential": {"lattice_angstrom": [[12.56, 0.0, 0.0], [0.0, 12.56, 0.0], [0.0, 0.0, 12.56]], "sites_fractional": [["Sr", 0.0823, 0.6854, 0.3441], ["O", 0.007, 0.728, 0.6955], ["O", 0.3165, 0.9464, 0.2704], ["Zn", 0.5786, 0.621, 0.2786], ["O", 0.4607, 0.8661, 0.857], ["Zn", 0.9099, 0.7138, 0.0828], ["Sr", 0.3665, 0.6995, 0.8222], ["Sr", 0.5271, 0.4164, 0.4257], ["O", 0.9027, 0.528, 0.9008], ["Zn", 0.836, 0.0248, 0.7242], ["O", 0.137, 0.2548, 0.3146], ["O", 0.132, 0.3479, 0.5341], ["Zn", 0.2689, 0.3945, 0.8755], ["Zn", 0.5808, 0.5877, 0.9515], ["Zn", 0.8348, 0.1654, 0.9386], ["O", 0.4519, 0.0052, 0.0607], ["O", 0.5346, 0.6182, 0.4338], ["Zn", 0.6359, 0.5685, 0.7305], ["Zn", 0.3787, 0.97, 0.9203], ["O", 0.0089, 0.4337, 0.7187], ["Sr", 0.3469, 0.6479, 0.4322], ["Sr", 0.4239, 0.4354, 0.675], ["O", 0.2427, 0.0995, 0.5491], ["O", 0.4934, 0.7461, 0.2154], ["Sr", 0.3171, 0.1627, 0.7227], ["Sr", 0.3715, 0.5641, 0.1393], ["O", 0.0504, 0.4929, 0.3821], ["O", 0.8024, 0.8696, 0.7653], ["O", 0.2787, 0.0712, 0.89], ["O", 0.4445, 0.2633, 0.3374], ["O", 0.939, 0.2788, 0.9142], ["O", 0.7229, 0.4459, 0.3833], ["Zn", 0.519, 0.7204, 0.5645], ["O", 0.0951, 0.8526, 0.4612], ["Sr", 0.8736, 0.5285, 0.2941], ["Sr", 0.6445, 0.0939, 0.0682], ["O", 0.6596, 0.7878, 0.5618], ["O", 0.2533, 0.4898, 0.7479], ["O", 0.1391, 0.4253, 0.9371], ["Sr", 0.3509, 0.2008, 0.0216], ["Sr", 0.6815, 0.3769, 0.1822], ["O", 0.3367, 0.4603, 0.4773], ["Sr", 0.0932, 0.5832, 0.8308], ["O", 0.144, 0.2413, 0.7523], ["O", 0.0009, 0.0282, 0.2847], ["O", 0.8279, 0.9051, 0.3966], ["Sr", 0.0464, 0.873, 0.8387], ["Sr", 0.7178, 0.6113, 0.4908], ["O", 0.8955, 0.5734, 0.1153], ["Zn", 0.7983, 0.535, 0.0069], ["Sr", 0.9453, 0.2027, 0.2316], ["Sr", 0.1469, 0.7887, 0.0769], ["Sr", 0.5239, 0.1365, 0.4442], ["Sr", 0.9051, 0.9523, 0.1251], ["O", 0.9028, 0.6781, 0.4452], ["Sr", 0.9689, 0.5473, 0.5733], ["O", 0.1836, 0.7423, 0.8987], ["O", 0.7177, 0.687, 0.2954], ["Sr", 0.9899, 0.4069, 0.0521], ["Sr", 0.1667, 0.0528, 0.204], ["Sr", 0.8378, 0.6865, 0.8082], ["O", 0.2515, 0.6971, 0.2395], ["Sr", 0.5512, 0.8176, 0.0288], ["O", 0.6766, 0.2341, 0.4898], ["O", 0.4488, 0.2492, 0.6003], ["Zn", 0.1576, 0.3905, 0.6768], ["O", 0.9351, 0.0179, 0.6018], ["O", 0.8699, 0.3667, 0.1975], ["O", 0.4176, 0.8177, 0.4986], ["O", 0.656, 0.672, 0.8549], ["O", 0.4444, 0.6317, 0.9809], ["O", 0.566, 0.0143, 0.3025], ["O", 0.9179, 0.2497, 0.4373], ["O", 0.8333, 0.1291, 0.0918], ["O", 0.9619, 0.7756, 0.2148], ["Zn", 0.3588, 0.8046, 0.2428], ["Sr", 0.2911, 0.2649, 0.4527], ["O", 0.1531, 0.2069, 0.0898], ["Zn", 0.845, 0.7683, 0.3249], ["Zn", 0.1859, 0.4861, 0.4765], ["Zn", 0.7854, 0.3228, 0.4339], ["O", 0.9086, 0.036, 0.8661], ["O", 0.6991, 0.0462, 0.6481], ["Zn", 0.0521, 0.336, 0.8342], ["Zn", 0.9842, 0.931, 0.3926], ["O", 0.3866, 0.3083, 0.8593], ["O", 0.6161, 0.4136, 0.7463], ["O", 0.4945, 0.623, 0.6797], ["Zn", 0.04, 0.3409, 0.4016], ["O", 0.9243, 0.798, 0.9634], ["Zn", 0.4503, 0.3317, 0.2038], ["Zn", 0.4514, 0.0008, 0.2119], ["Sr", 0.8005, 0.0819, 0.4814], ["Sr", 0.6266, 0.2222, 0.6815], ["O", 0.165, 0.6355, 0.5202], ["O", 0.6958, 0.2033, 0.8808], ["Zn", 0.2047, 0.3073, 0.1941], ["O", 0.7143, 0.9157, 0.0263], ["Sr", 0.2724, 0.9356, 0.4667], ["O", 0.091, 0.9614, 0.0499], ["Sr", 0.6035, 0.8401, 0.373], ["Sr", 0.0875, 0.1223, 0.9354], ["Sr", 0.6152, 0.8829, 0.726], ["Sr", 0.5698, 0.3374, 0.9211], ["O", 0.3193, 0.3772, 0.1348], ["O", 0.5385, 0.2602, 0.0984], ["O", 0.5193, 0.4829, 0.2365], ["O", 0.7865, 0.5622, 0.6653], ["Sr", 0.824, 0.4005, 0.7867], ["Zn", 0.0907, 0.7555, 0.5767], ["O", 0.6637, 0.4787, 0.0154], ["Sr", 0.0629, 0.1621, 0.5854], ["Sr", 0.8534, 0.8308, 0.5781], ["Zn", 0.8095, 0.9129, 0.9128]]}, "structure_after_r2scan": {"lattice_angstrom": [[12.269, 0.074, 0.198], [0.074, 13.125, 0.645], [0.198, 0.645, 11.997]], "sites_fractional": [["Sr", 0.0525, 0.6755, 0.3165], ["O", 0.9866, 0.7289, 0.6988], ["O", 0.3009, 0.9172, 0.2863], ["Zn", 0.5574, 0.6419, 0.3165], ["O", 0.4818, 0.8458, 0.8672], ["Zn", 0.8454, 0.7489, 0.0897], ["Sr", 0.3708, 0.6941, 0.8652], ["Sr", 0.5297, 0.4106, 0.4066], ["O", 0.9321, 0.5355, 0.9246], ["Zn", 0.8312, 0.0321, 0.7054], ["O", 0.1289, 0.3113, 0.239], ["O", 0.1406, 0.3574, 0.5186], ["Zn", 0.2818, 0.3859, 0.8796], ["Zn", 0.6007, 0.5578, 0.0657], ["Zn", 0.8343, 0.1696, 0.9329], ["O", 0.4487, 0.9794, 0.0578], ["O", 0.5175, 0.5978, 0.4804], ["Zn", 0.6174, 0.5588, 0.7564], ["Zn", 0.3894, 0.9469, 0.9095], ["O", 0.0055, 0.4241, 0.728], ["Sr", 0.3283, 0.6552, 0.4593], ["Sr", 0.4303, 0.4408, 0.6627], ["O", 0.2522, 0.1163, 0.5191], ["O", 0.473, 0.761, 0.2538], ["Sr", 0.3283, 0.1833, 0.6918], ["Sr", 0.3621, 0.5419, 0.1758], ["O", 0.0385, 0.4927, 0.3401], ["O", 0.7828, 0.8865, 0.7702], ["O", 0.3002, 0.0507, 0.8499], ["O", 0.4462, 0.2762, 0.3154], ["O", 0.964, 0.2517, 0.9561], ["O", 0.7644, 0.4509, 0.4643], ["Zn", 0.5059, 0.7165, 0.6019], ["O", 0.0949, 0.8426, 0.4633], ["Sr", 0.7851, 0.5444, 0.2767], ["Sr", 0.6325, 0.0548, 0.0995], ["O", 0.6457, 0.7883, 0.5864], ["O", 0.2517, 0.4757, 0.7407], ["O", 0.1498, 0.4042, 0.9649], ["Sr", 0.3735, 0.1571, 0.9865], ["Sr", 0.7098, 0.293, 0.1655], ["O", 0.3281, 0.4824, 0.3824], ["Sr", 0.0916, 0.5812, 0.8075], ["O", 0.146, 0.241, 0.7551], ["O", 0.9961, 0.0627, 0.3096], ["O", 0.8259, 0.9154, 0.3949], ["Sr", 0.0504, 0.8635, 0.7871], ["Sr", 0.7137, 0.6111, 0.5321], ["O", 0.9136, 0.6072, 0.1407], ["Zn", 0.8186, 0.548, 0.0313], ["Sr", 0.9809, 0.2105, 0.1562], ["Sr", 0.0961, 0.7897, 0.0559], ["Sr", 0.5299, 0.1467, 0.4301], ["Sr", 0.8921, 0.968, 0.1695], ["O", 0.9023, 0.6798, 0.4687], ["Sr", 0.9564, 0.4828, 0.5376], ["O", 0.177, 0.7427, 0.8776], ["O", 0.7, 0.7046, 0.3343], ["Sr", 0.0284, 0.4691, 0.1161], ["Sr", 0.1666, 0.0337, 0.2102], ["Sr", 0.8282, 0.7005, 0.8395], ["O", 0.2239, 0.6896, 0.1997], ["Sr", 0.5688, 0.7929, 0.0522], ["O", 0.6877, 0.2403, 0.3743], ["O", 0.4806, 0.2763, 0.5713], ["Zn", 0.1562, 0.3856, 0.6702], ["O", 0.9495, 0.0077, 0.5855], ["O", 0.8795, 0.3606, 0.2333], ["O", 0.4062, 0.8122, 0.5287], ["O", 0.7203, 0.6706, 0.0289], ["O", 0.4701, 0.6285, 0.0251], ["O", 0.5505, 0.014, 0.2949], ["O", 0.9309, 0.2616, 0.463], ["O", 0.8042, 0.1411, 0.105], ["O", 0.932, 0.7935, 0.2132], ["Zn", 0.3217, 0.787, 0.2296], ["Sr", 0.2672, 0.28, 0.3905], ["O", 0.1975, 0.1727, 0.07], ["Zn", 0.836, 0.7778, 0.3453], ["Zn", 0.1766, 0.4859, 0.4237], ["Zn", 0.8037, 0.3304, 0.3966], ["O", 0.9012, 0.052, 0.8482], ["O", 0.7003, 0.075, 0.6174], ["Zn", 0.0593, 0.3323, 0.8585], ["Zn", 0.994, 0.9505, 0.4259], ["O", 0.395, 0.2988, 0.8355], ["O", 0.6101, 0.4179, 0.7315], ["O", 0.4801, 0.6169, 0.7273], ["Zn", 0.0135, 0.3461, 0.3458], ["O", 0.9333, 0.8097, 0.9504], ["Zn", 0.4461, 0.2964, 0.1636], ["Zn", 0.4339, 0.9667, 0.2184], ["Sr", 0.8216, 0.0994, 0.4389], ["Sr", 0.6648, 0.2592, 0.6549], ["O", 0.1396, 0.6069, 0.5072], ["O", 0.7231, 0.2428, 0.8493], ["Zn", 0.2135, 0.3131, 0.0964], ["O", 0.7385, 0.9027, 0.0567], ["Sr", 0.2644, 0.9333, 0.4866], ["O", 0.0724, 0.9709, 0.0704], ["Sr", 0.5889, 0.8494, 0.3953], ["Sr", 0.0981, 0.1034, 0.916], ["Sr", 0.602, 0.9155, 0.7133], ["Sr", 0.5693, 0.3436, 0.9172], ["O", 0.3523, 0.3849, 0.0776], ["O", 0.5414, 0.2195, 0.0785], ["O", 0.5788, 0.5214, 0.2345], ["O", 0.7645, 0.5802, 0.7263], ["Sr", 0.8266, 0.4163, 0.8306], ["Zn", 0.0453, 0.7153, 0.5524], ["O", 0.6986, 0.4481, 0.0207], ["Sr", 0.0635, 0.1747, 0.583], ["Sr", 0.8401, 0.8322, 0.5865], ["Zn", 0.8271, 0.9249, 0.9203]]}, "run_times": ["r²SCAN and HSE06 on the channel in our DFT code, 2 runs (3 to 12 atoms): 10 to 58 s each on 16 vCPUs (AMD EPYC).", "melt, quench and vibrations of the glass with PET-MAD, 6 runs (114 atoms): 1,550 to 1,658 s each on 4 vCPUs (AMD EPYC).", "r²SCAN relaxation of the glass in our DFT code, 6 runs (114 atoms): 339 to 932 s each on 16 vCPUs (AMD EPYC).", "levels of the glass in our DFT code, once with HSE06 and twice with dielectric-dependent PBE0, 6 runs (114 atoms): 404 to 827 s each on 16 vCPUs (AMD EPYC, Intel Xeon).", "melt and quench of the film with PET-MAD, 16 runs (146 atoms): 1,194 to 2,770 s each on 4 vCPUs (AMD EPYC, Intel Xeon).", "relaxation of the sheet on the film with PET-MAD and D3, 16 runs (182 atoms): 185 to 622 s each on 4 vCPUs (AMD EPYC, Intel Xeon).", "r²SCAN+rVV10 relaxation of the stack in our DFT code, 16 runs (182 atoms): 108 to 421 s each on 16 vCPUs (AMD EPYC, Intel Xeon)."]}